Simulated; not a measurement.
{"series": "Wet etching of Si(OH)₂–Si on an edge of a ten-atom cage cut from silicon and capped with H, as on a (100) face, with 3 further water molecules", "what_changes": "the etchant", "about": "These values are gathered from the members' own records, and the series may have further members that aren't given here. A pair of members is compared in the methods that have both. The methods disagree on it if two put it in opposite orders, each by more than any stated margin, and it's otherwise too close to tell if one is within that margin. Signs are counted likewise. A percentage is null where the mean size is within the margin. Agreement between methods doesn't show that they're right.", "quantities": [{"quantity": "the free-energy barrier at 25 °C, in kJ/mol, as the largest rise from the separate reactants, their complex or an intermediate", "methods_and_checks": ["Each cluster is a free molecule, whose name gives the bond that breaks after a dash, or as atoms 1 and 2 of its SMILES, and one step's rate isn't a film's etch rate. The functionals' values are def2-TZVPD single points by PySCF 2.15.1, in SMD water unless another continuum is named, on B3LYP-D4's structures, which a learned potential proposed, and with B3LYP-D4's vibrations. Any CCSD(T) is Psi4 1.11's DLPNO, with MP2's correction to the basis limit and ωB97M-V's solvation. The separate reactants are the cluster alone, and the etchant with its waters, each at 1 mol/L but for water, which is pure. Every method's barrier is along the path whose top is the lowest found by ωB97M-V, though it may start from a minimum beside that path, and every method's highest free energy is on that same path, which needn't be the lowest by the other methods. These calculations missed their check against measurements. ωB97M-V's barriers are 13 kJ/mol (17%) off on average for molecules in water, and order 49 of 53 clearly different pairs rightly, but its differences are about as far off as the measured ones are large. Against films' etch rates it's 27 kJ/mol (30%) off for Si, Ge and their compounds, and 44 (54%) too low for metals' oxides. It orders only 24 of 35 clear pairs of films rightly, and wrongly makes nitride faster than silica in dilute HF, and Ge slower than Si in H₂O₂.", {"for": ["OH⁻", "H₃O⁺ (hydrolysis)", "water, helped by H₃PO₄", "water, helped by NH₃", "OH⁻ with N(CH₃)₄⁺"], "about": "Water's own path also runs in such a bath, so a barrier above water's doesn't mean that this etchant slows the step."}, {"for": ["H₃O⁺ (hydrolysis)"], "about": "H₃O⁺ has to stay beside the bond, and one of its own few waters attacks, so its barrier is probably higher than in a bath. "}, {"for": ["HF with H₃O⁺", "F⁻ with NH₄⁺", "HF₂⁻ with NH₄⁺", "OH⁻ with N(CH₃)₄⁺", "H₂O₂ with HF, as an oxidant", "H₂O₂ with F⁻, as an oxidant", "H₂O₂ with NH₃, as an oxidant", "H₂O₂ with HCl, as an oxidant", "H₂SO₅, as an oxidant"], "about": "The etchant's parts start together, and the cost of bringing them together from a dilute bath is left out."}, {"for": ["H₂O₂, as an oxidant", "HO₂⁻, as an oxidant", "H₂O₂ with HF, as an oxidant", "H₂O₂ with F⁻, as an oxidant", "H₂O₂ with NH₃, as an oxidant", "H₂O₂ with HCl, as an oxidant", "H₂SO₅, as an oxidant"], "about": "In our oxidations by peroxides, ωB97M-V is on average 14 kJ/mol (about 12% of the barrier) above CCSD(T) at 100 highest saddles whose O–O is over 1.7 Å, by up to 49, but on average level with it at 292 shorter ones. So a barrier with a long O–O is probably too high, and its choice between two mechanisms with unlike O–O lengths is unreliable."}, {"for": ["H₂O₂, as an oxidant", "HO₂⁻, as an oxidant", "H₂O₂ with HF, as an oxidant", "H₂O₂ with F⁻, as an oxidant", "H₂O₂ with NH₃, as an oxidant", "H₂O₂ with HCl, as an oxidant", "H₂SO₅, as an oxidant", "ClO⁻, as an oxidant"], "about": "The products' complex is the lowest oxidised form that was found, which may lie further steps beyond the last saddle."}, {"for": ["ClO⁻, as an oxidant"], "about": "The search sought only the transfer of the oxidant's O, and not of its Cl, which may be much faster."}], "members": [{"member": "water", "note": "Direct.", "ωB97M-V": 66.1, "PBE0-D3(BJ)": 64.2, "r²SCAN-D4": 58.5, "LC-ωPBE-D3(BJ)": 81.8, "ωB97M-V in C-PCM": 75.6}, {"member": "OH⁻", "note": "Associative.", "ωB97M-V": 61.1, "PBE0-D3(BJ)": 67.0, "r²SCAN-D4": 62.6, "LC-ωPBE-D3(BJ)": 65.7, "ωB97M-V in C-PCM": 53.9}, {"member": "H₃O⁺ (hydrolysis)", "note": "Direct.", "PBE0-D3(BJ)": 117.3, "r²SCAN-D4": 115.9, "LC-ωPBE-D3(BJ)": 135.7, "ωB97M-V in C-PCM": 141.3}, {"member": "HF", "note": "Associative. Its record lists a doubt.", "ωB97M-V": 57.5, "PBE0-D3(BJ)": 61.3, "r²SCAN-D4": 54.6, "LC-ωPBE-D3(BJ)": 78.9, "ωB97M-V in C-PCM": 71.0}, {"member": "F⁻", "note": "Associative.", "ωB97M-V": 33.2, "PBE0-D3(BJ)": 41.2, "r²SCAN-D4": 31.8, "LC-ωPBE-D3(BJ)": 53.5, "ωB97M-V in C-PCM": 32.6}, {"member": "HF₂⁻", "note": "Associative.", "ωB97M-V": 60.5, "PBE0-D3(BJ)": 60.5, "r²SCAN-D4": 47.2, "LC-ωPBE-D3(BJ)": 69.6, "ωB97M-V in C-PCM": 55.4}, {"member": "HF with H₃O⁺", "note": "Associative. Its zero leaves out the coming together of HF and H₃O⁺ from a dilute bath, whose free energy is +21 kJ/mol by ωB97M-V at 1 mol/L, from three waters round each. Its record lists a doubt.", "ωB97M-V": 80.5, "PBE0-D3(BJ)": 87.5, "r²SCAN-D4": 82.9, "LC-ωPBE-D3(BJ)": 105.4, "ωB97M-V in C-PCM": 103.0}, {"member": "F⁻ with NH₄⁺", "note": "Associative. Its zero leaves out the coming together of F⁻ and NH₄⁺ from a dilute bath, whose free energy is −6 kJ/mol by ωB97M-V at 1 mol/L, from three waters round each.", "ωB97M-V": 45.2, "PBE0-D3(BJ)": 47.2, "r²SCAN-D4": 45.6, "LC-ωPBE-D3(BJ)": 64.4, "ωB97M-V in C-PCM": 47.5}, {"member": "HF₂⁻ with NH₄⁺", "note": "Associative. Its zero leaves out the coming together of HF₂⁻ and NH₄⁺ from a dilute bath, whose free energy is +11 kJ/mol by ωB97M-V at 1 mol/L, from three waters round each.", "ωB97M-V": 48.4, "PBE0-D3(BJ)": 55.0, "r²SCAN-D4": 48.4, "LC-ωPBE-D3(BJ)": 60.3, "ωB97M-V in C-PCM": 57.8}, {"member": "water, helped by H₃PO₄", "note": "Associative.", "ωB97M-V": 86.2, "PBE0-D3(BJ)": 79.8, "r²SCAN-D4": 76.3, "LC-ωPBE-D3(BJ)": 99.0, "ωB97M-V in C-PCM": 92.5}, {"member": "water, helped by NH₃", "note": "Associative.", "ωB97M-V": 46.8, "PBE0-D3(BJ)": 44.9, "r²SCAN-D4": 40.8, "LC-ωPBE-D3(BJ)": 49.8, "ωB97M-V in C-PCM": 53.6}, {"member": "OH⁻ with N(CH₃)₄⁺", "note": "Associative. Its zero leaves out the coming together of C₄H₁₂N⁺ and OH⁻ from a dilute bath, whose free energy is +6 kJ/mol by ωB97M-V at 1 mol/L, from three waters round each.", "ωB97M-V": 56.3, "PBE0-D3(BJ)": 61.9, "r²SCAN-D4": 59.6, "LC-ωPBE-D3(BJ)": 57.6, "ωB97M-V in C-PCM": 58.4}, {"member": "NH₂O⁻", "note": "Associative.", "ωB97M-V": 43.7, "PBE0-D3(BJ)": 51.1, "r²SCAN-D4": 43.6, "LC-ωPBE-D3(BJ)": 48.6, "ωB97M-V in C-PCM": 42.8}, {"member": "H₂O₂, as an oxidant", "note": "Oxidation in several steps.", "ωB97M-V": 82.2, "PBE0-D3(BJ)": 69.4, "r²SCAN-D4": 53.5, "LC-ωPBE-D3(BJ)": 98.5, "ωB97M-V in C-PCM": 85.3}, {"member": "HO₂⁻, as an oxidant", "note": "Oxidation in several steps.", "ωB97M-V": 32.8, "PBE0-D3(BJ)": 41.8, "r²SCAN-D4": 35.8, "LC-ωPBE-D3(BJ)": 49.2, "ωB97M-V in C-PCM": 35.3}, {"member": "H₂O₂ with HF, as an oxidant", "note": "Oxidation in several steps. Its zero leaves out the coming together of HF and H₂O₂ from a dilute bath, whose free energy is +10 kJ/mol by ωB97M-V at 1 mol/L, from three waters round each.", "ωB97M-V": 85.6, "PBE0-D3(BJ)": 71.7, "r²SCAN-D4": 57.7, "LC-ωPBE-D3(BJ)": 102.5, "ωB97M-V in C-PCM": 90.5}, {"member": "H₂O₂ with F⁻, as an oxidant", "note": "Oxidation in several steps. Its zero leaves out the coming together of F⁻ and H₂O₂ from a dilute bath, whose free energy is −6 kJ/mol by ωB97M-V at 1 mol/L, from three waters round each.", "ωB97M-V": 75.3, "PBE0-D3(BJ)": 69.5, "r²SCAN-D4": 44.6, "ωB97M-V in C-PCM": 67.5}, {"member": "H₂O₂ with NH₃, as an oxidant", "note": "Oxidation in several steps. Its zero leaves out the coming together of NH₃ and H₂O₂ from a dilute bath, whose free energy is +3 kJ/mol by ωB97M-V at 1 mol/L, from three waters round each.", "ωB97M-V": 45.5, "PBE0-D3(BJ)": 45.7, "r²SCAN-D4": 36.4, "LC-ωPBE-D3(BJ)": 65.8, "ωB97M-V in C-PCM": 53.9}, {"member": "H₂O₂ with HCl, as an oxidant", "note": "Oxidation in several steps. Its zero leaves out the coming together of Cl⁻, H₃O⁺ and H₂O₂ from a dilute bath, whose free energy is +42 kJ/mol by ωB97M-V at 1 mol/L, from three waters round each.", "ωB97M-V": 98.9, "PBE0-D3(BJ)": 82.0, "r²SCAN-D4": 57.7, "LC-ωPBE-D3(BJ)": 115.8, "ωB97M-V in C-PCM": 95.7}, {"member": "H₂SO₅, as an oxidant", "note": "Oxidation in several steps. Its zero leaves out the coming together of HSO₅⁻ and H₃O⁺ from a dilute bath, whose free energy is +20 kJ/mol by ωB97M-V at 1 mol/L, from three waters round each.", "ωB97M-V": 80.0, "PBE0-D3(BJ)": 71.7, "r²SCAN-D4": 62.8, "LC-ωPBE-D3(BJ)": 95.6, "ωB97M-V in C-PCM": 86.5}, {"member": "ClO⁻, as an oxidant", "note": "Oxidation in one step.", "ωB97M-V": 31.9, "PBE0-D3(BJ)": 39.1, "r²SCAN-D4": 27.9, "LC-ωPBE-D3(BJ)": 43.9, "ωB97M-V in C-PCM": 30.1}]}, {"quantity": "the path's highest free energy above the separate reactants at 25 °C, in kJ/mol", "methods_and_checks": ["Each cluster is a free molecule, whose name gives the bond that breaks after a dash, or as atoms 1 and 2 of its SMILES, and one step's rate isn't a film's etch rate. The functionals' values are def2-TZVPD single points by PySCF 2.15.1, in SMD water unless another continuum is named, on B3LYP-D4's structures, which a learned potential proposed, and with B3LYP-D4's vibrations. Any CCSD(T) is Psi4 1.11's DLPNO, with MP2's correction to the basis limit and ωB97M-V's solvation. The separate reactants are the cluster alone, and the etchant with its waters, each at 1 mol/L but for water, which is pure. Every method's barrier is along the path whose top is the lowest found by ωB97M-V, though it may start from a minimum beside that path, and every method's highest free energy is on that same path, which needn't be the lowest by the other methods. These calculations missed their check against measurements. ωB97M-V's barriers are 13 kJ/mol (17%) off on average for molecules in water, and order 49 of 53 clearly different pairs rightly, but its differences are about as far off as the measured ones are large. Against films' etch rates it's 27 kJ/mol (30%) off for Si, Ge and their compounds, and 44 (54%) too low for metals' oxides. It orders only 24 of 35 clear pairs of films rightly, and wrongly makes nitride faster than silica in dilute HF, and Ge slower than Si in H₂O₂.", {"for": ["OH⁻", "H₃O⁺ (hydrolysis)", "water, helped by H₃PO₄", "water, helped by NH₃", "OH⁻ with N(CH₃)₄⁺"], "about": "Water's own path also runs in such a bath, so a barrier above water's doesn't mean that this etchant slows the step."}, {"for": ["H₃O⁺ (hydrolysis)"], "about": "H₃O⁺ has to stay beside the bond, and one of its own few waters attacks, so its barrier is probably higher than in a bath. "}, {"for": ["HF with H₃O⁺", "F⁻ with NH₄⁺", "HF₂⁻ with NH₄⁺", "OH⁻ with N(CH₃)₄⁺", "H₂O₂ with HF, as an oxidant", "H₂O₂ with F⁻, as an oxidant", "H₂O₂ with NH₃, as an oxidant", "H₂O₂ with HCl, as an oxidant", "H₂SO₅, as an oxidant"], "about": "The etchant's parts start together, and the cost of bringing them together from a dilute bath is left out."}, {"for": ["H₂O₂, as an oxidant", "HO₂⁻, as an oxidant", "H₂O₂ with HF, as an oxidant", "H₂O₂ with F⁻, as an oxidant", "H₂O₂ with NH₃, as an oxidant", "H₂O₂ with HCl, as an oxidant", "H₂SO₅, as an oxidant"], "about": "In our oxidations by peroxides, ωB97M-V is on average 14 kJ/mol (about 12% of the barrier) above CCSD(T) at 100 highest saddles whose O–O is over 1.7 Å, by up to 49, but on average level with it at 292 shorter ones. So a barrier with a long O–O is probably too high, and its choice between two mechanisms with unlike O–O lengths is unreliable."}, {"for": ["H₂O₂, as an oxidant", "HO₂⁻, as an oxidant", "H₂O₂ with HF, as an oxidant", "H₂O₂ with F⁻, as an oxidant", "H₂O₂ with NH₃, as an oxidant", "H₂O₂ with HCl, as an oxidant", "H₂SO₅, as an oxidant", "ClO⁻, as an oxidant"], "about": "The products' complex is the lowest oxidised form that was found, which may lie further steps beyond the last saddle."}, {"for": ["ClO⁻, as an oxidant"], "about": "The search sought only the transfer of the oxidant's O, and not of its Cl, which may be much faster."}], "members": [{"member": "water", "ωB97M-V": 66.1, "PBE0-D3(BJ)": 64.2, "r²SCAN-D4": 58.5, "LC-ωPBE-D3(BJ)": 81.8, "ωB97M-V in C-PCM": 75.6}, {"member": "OH⁻", "ωB97M-V": 37.4, "PBE0-D3(BJ)": 41.7, "r²SCAN-D4": 33.2, "LC-ωPBE-D3(BJ)": 47.6, "ωB97M-V in C-PCM": 29.6}, {"member": "H₃O⁺ (hydrolysis)", "PBE0-D3(BJ)": 117.3, "r²SCAN-D4": 115.9, "LC-ωPBE-D3(BJ)": 135.7, "ωB97M-V in C-PCM": 141.3}, {"member": "HF", "ωB97M-V": 57.5, "PBE0-D3(BJ)": 61.3, "r²SCAN-D4": 54.6, "LC-ωPBE-D3(BJ)": 78.9, "ωB97M-V in C-PCM": 71.0}, {"member": "F⁻", "ωB97M-V": 33.2, "PBE0-D3(BJ)": 41.2, "r²SCAN-D4": 31.8, "LC-ωPBE-D3(BJ)": 53.5, "ωB97M-V in C-PCM": 32.6}, {"member": "HF₂⁻", "ωB97M-V": 60.5, "PBE0-D3(BJ)": 60.5, "r²SCAN-D4": 47.2, "LC-ωPBE-D3(BJ)": 69.6, "ωB97M-V in C-PCM": 55.4}, {"member": "HF with H₃O⁺", "ωB97M-V": 80.5, "PBE0-D3(BJ)": 87.5, "r²SCAN-D4": 82.9, "LC-ωPBE-D3(BJ)": 105.4, "ωB97M-V in C-PCM": 103.0}, {"member": "F⁻ with NH₄⁺", "ωB97M-V": 45.2, "PBE0-D3(BJ)": 47.2, "r²SCAN-D4": 45.6, "LC-ωPBE-D3(BJ)": 64.4, "ωB97M-V in C-PCM": 47.5}, {"member": "HF₂⁻ with NH₄⁺", "ωB97M-V": 48.4, "PBE0-D3(BJ)": 55.0, "r²SCAN-D4": 48.4, "LC-ωPBE-D3(BJ)": 60.3, "ωB97M-V in C-PCM": 57.8}, {"member": "water, helped by H₃PO₄", "ωB97M-V": 86.2, "PBE0-D3(BJ)": 79.8, "r²SCAN-D4": 76.3, "LC-ωPBE-D3(BJ)": 99.0, "ωB97M-V in C-PCM": 92.5}, {"member": "water, helped by NH₃", "ωB97M-V": 46.8, "PBE0-D3(BJ)": 42.6, "r²SCAN-D4": 36.6, "LC-ωPBE-D3(BJ)": 49.8, "ωB97M-V in C-PCM": 53.6}, {"member": "OH⁻ with N(CH₃)₄⁺", "ωB97M-V": 31.4, "PBE0-D3(BJ)": 35.0, "r²SCAN-D4": 31.3, "LC-ωPBE-D3(BJ)": 38.8, "ωB97M-V in C-PCM": 24.9}, {"member": "NH₂O⁻", "ωB97M-V": 19.7, "PBE0-D3(BJ)": 21.7, "r²SCAN-D4": 12.1, "LC-ωPBE-D3(BJ)": 28.8, "ωB97M-V in C-PCM": 15.1}, {"member": "H₂O₂, as an oxidant", "ωB97M-V": 82.2, "PBE0-D3(BJ)": 69.4, "r²SCAN-D4": 53.5, "LC-ωPBE-D3(BJ)": 98.5, "ωB97M-V in C-PCM": 85.3}, {"member": "HO₂⁻, as an oxidant", "ωB97M-V": 28.3, "PBE0-D3(BJ)": 32.3, "r²SCAN-D4": 22.6, "LC-ωPBE-D3(BJ)": 49.2, "ωB97M-V in C-PCM": 25.8}, {"member": "H₂O₂ with HF, as an oxidant", "ωB97M-V": 85.6, "PBE0-D3(BJ)": 71.7, "r²SCAN-D4": 57.7, "LC-ωPBE-D3(BJ)": 102.5, "ωB97M-V in C-PCM": 90.5}, {"member": "H₂O₂ with F⁻, as an oxidant", "ωB97M-V": 75.3, "PBE0-D3(BJ)": 69.5, "r²SCAN-D4": 44.6, "ωB97M-V in C-PCM": 67.5}, {"member": "H₂O₂ with NH₃, as an oxidant", "ωB97M-V": 45.5, "PBE0-D3(BJ)": 45.7, "r²SCAN-D4": 36.4, "LC-ωPBE-D3(BJ)": 65.8, "ωB97M-V in C-PCM": 53.9}, {"member": "H₂O₂ with HCl, as an oxidant", "ωB97M-V": 98.9, "PBE0-D3(BJ)": 82.0, "r²SCAN-D4": 57.7, "LC-ωPBE-D3(BJ)": 115.8, "ωB97M-V in C-PCM": 95.7}, {"member": "H₂SO₅, as an oxidant", "ωB97M-V": 80.0, "PBE0-D3(BJ)": 71.7, "r²SCAN-D4": 62.8, "LC-ωPBE-D3(BJ)": 95.6, "ωB97M-V in C-PCM": 86.5}, {"member": "ClO⁻, as an oxidant", "ωB97M-V": 31.9, "PBE0-D3(BJ)": 39.1, "r²SCAN-D4": 27.9, "LC-ωPBE-D3(BJ)": 43.9, "ωB97M-V in C-PCM": 30.1}]}, {"quantity": "the free energy of the whole reaction with the neutral reagent, between separate molecules with no explicit water at 25 °C, in kJ/mol", "methods_and_checks": ["Each cluster is a free molecule, whose name gives the bond that breaks after a dash, or as atoms 1 and 2 of its SMILES, and one step's rate isn't a film's etch rate. The functionals' values are def2-TZVPD single points by PySCF 2.15.1, in SMD water unless another continuum is named, on B3LYP-D4's structures, which a learned potential proposed, and with B3LYP-D4's vibrations. Any CCSD(T) is Psi4 1.11's DLPNO, with MP2's correction to the basis limit and ωB97M-V's solvation. The separate reactants are the cluster alone, and the etchant with its waters, each at 1 mol/L but for water, which is pure.", "Against eight measured equilibria, ωB97M-V's net reactions are 28 kJ/mol (109%) too favourable for the four in which HF replaces a borate's OH, and 6 (47%) off on average for the rest.", {"for": ["HF"], "about": "Against the NBS tables (Wagman et al., J. Phys. Chem. Ref. Data 11, Suppl. 2, 1982), ωB97M-V in SMD hydrates a lone HF 14 kJ/mol (43%) too weakly, and a water 4 kJ/mol (16%) too strongly, which by itself makes the side with HF too high."}], "members": [{"member": "water", "ωB97M-V": -79.0, "PBE0-D3(BJ)": -58.4, "r²SCAN-D4": -73.4, "LC-ωPBE-D3(BJ)": -63.9, "ωB97M-V in C-PCM": -79.3}, {"member": "HF", "ωB97M-V": -111.2, "PBE0-D3(BJ)": -87.9, "r²SCAN-D4": -109.1, "LC-ωPBE-D3(BJ)": -92.9, "CCSD(T)": -101.7, "ωB97M-V in C-PCM": -108.2}, {"member": "H₂O₂, as an oxidant", "ωB97M-V": -515.2, "PBE0-D3(BJ)": -491.2, "r²SCAN-D4": -507.7, "LC-ωPBE-D3(BJ)": -504.3, "CCSD(T)": -522.5, "ωB97M-V in C-PCM": -516.9}, {"member": "H₂SO₅, as an oxidant", "ωB97M-V": -537.4, "PBE0-D3(BJ)": -513.3, "r²SCAN-D4": -522.3, "LC-ωPBE-D3(BJ)": -530.0, "CCSD(T)": -542.3, "ωB97M-V in C-PCM": -538.1}], "agreement": {"margin": 4.0, "all methods": {"on_each_member's_sign": {"agree": 4, "disagree": 0}, "on_each_pair's_order": {"agree": 6, "disagree": 0}}, "PBE0-D3(BJ) against ωB97M-V": {"on_each_member's_sign": {"agree": 4, "disagree": 0}, "on_each_pair's_order": {"agree": 6, "disagree": 0}, "mean_difference": 23.0, "mean_absolute_difference_as_percent_of_the_mean_size": 7.4, "mean_absolute_difference_in_changes_between_members_as_percent_of_their_mean_size": 0.6}, "r²SCAN-D4 against ωB97M-V": {"on_each_member's_sign": {"agree": 4, "disagree": 0}, "on_each_pair's_order": {"agree": 6, "disagree": 0}, "mean_difference": 7.58, "mean_absolute_difference_as_percent_of_the_mean_size": 2.4, "mean_absolute_difference_in_changes_between_members_as_percent_of_their_mean_size": 2.3}, "LC-ωPBE-D3(BJ) against ωB97M-V": {"on_each_member's_sign": {"agree": 4, "disagree": 0}, "on_each_pair's_order": {"agree": 6, "disagree": 0}, "mean_difference": 12.9, "mean_absolute_difference_as_percent_of_the_mean_size": 4.2, "mean_absolute_difference_in_changes_between_members_as_percent_of_their_mean_size": 2.1}, "ωB97M-V in C-PCM against ωB97M-V": {"on_each_member's_sign": {"agree": 4, "disagree": 0}, "on_each_pair's_order": {"agree": 6, "disagree": 0}, "mean_difference": 0.075, "mean_absolute_difference_as_percent_of_the_mean_size": 0.5, "mean_absolute_difference_in_changes_between_members_as_percent_of_their_mean_size": 0.8}, "CCSD(T) against ωB97M-V": {"on_each_member's_sign": {"agree": 3, "disagree": 0}, "on_each_pair's_order": {"agree": 3, "disagree": 0}, "mean_difference": -0.9, "mean_absolute_difference_as_percent_of_the_mean_size": 1.9, "mean_absolute_difference_in_changes_between_members_as_percent_of_their_mean_size": 3.9}}}]}